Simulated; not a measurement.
{"formula": "YbPt2", "space_group": "Fd-3m", "property": "a calculation that gave no result", "of": {"calculation": "the Boltzmann equation for a metal", "settings": {"spin-orbit": false, "functional": "r2SCAN"}}, "method": {"name": "An attempt at harmonic phonons and their coupling to the electrons by linear response in r²SCAN, without spin–orbit coupling, and then at the Boltzmann equation", "program": "dft"}, "notes": ["The remaining notes are on the crystal's structure and ground state.", "r²SCAN binds trivalent Yb too weakly, by about 0.6 eV for each Yb atom beyond its usual error, and divalent YbCl₂ by 0.4, in our tests against measurement. It also puts Yb's filled 4f levels too high, which narrows the gap of a compound of divalent Yb or closes it."], "caution": "The crystal's structure or ground state is in some doubt; see the notes after the results.", "structure": {"origin_choice": 2, "cell": {"a": 7.617}, "sites": [["Yb", "8a", 0.125, 0.125, 0.125], ["Pt", "16d", 0.5, 0.5, 0.5]], "relaxed_in": "r²SCAN", "starting_structure": "a measured one from the Crystallography Open Database"}, "ground_state": {"method": "r²SCAN", "program": "dft", "energy_above_hull_meV_per_atom": 0, "magnetic_order": "none"}, "notes_on_the_results": {"notes": ["No value is given. Its electrons' response to the phonons didn't converge. r²SCAN treats the f electrons of Yb as ordinary band electrons, which is wrong where they are nearly localised.", "The remaining notes are on the crystal's structure and ground state.", "Learned potentials relaxed some other structures of this formula and put them higher, and DFT didn't calculate them, so one may still be lower.", "Spin–orbit coupling takes the ground state's density of states at the Fermi level from 1.18 to 1.97 per eV per atom. So large a change may come from a sharp peak, and is then unreliable."]}, "run_times": {"this_calculation": ["r²SCAN single point, 2 runs (6 atoms): 5 s (5×5×5 k-mesh) and 10 s (9×9×9 k-mesh) on 4 vCPUs (AMD EPYC).", "r²SCAN relaxation (6 atoms, 7×7×7 k-mesh, 2 steps): 9 s on 4 vCPUs (AMD EPYC).", "r²SCAN DFPT electron–phonon coupling with its ground state, Boltzmann resistivity and Eliashberg equations, with its SCF unconverged (6 atoms, 432 k-points, 16-point q-mesh): 65 min on 16 vCPUs (AMD EPYC).", "Together these used 17 vCPU-hours."]}}